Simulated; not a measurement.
{"formula": "BaSrO2", "space_group": "R-3m", "property": "point defect", "of": {"defect": "La on Ba's site"}, "method": {"name": "HSE06 supercell at one k-point, with the atoms held where r²SCAN left them after a search in PBEsol, and corrected for its size", "program": "VASP 6.6.1, with our DFT code for the band gap and the permittivities, and pydefect 0.10.1 for the correction", "known_error": "Twenty donors' levels were 0.13 eV from measured ones on average, but the eight deeper than 0.1 eV were 0.3 off and the worst 1.2."}, "notes": ["Charges from +1 to −1 were calculated, in a supercell of 48 atoms whose images lie 10.0 Å apart. There, at one mean-value k-point, away from Γ, VASP relaxed ten defect structures with PBEsol, and then, with r²SCAN, the best at each charge that the defect held. A relaxation stops, often at its first step in the second functional, once it is predicted to gain under 4 meV more in the first or 8 meV in the second, and that gain is counted. One that runs out of steps may have up to 50 meV left. The size correction (after Kumagai and Oba) uses a static permittivity of 28 to 29 by axis.", "Only the nearest neighbours are listed, so longer bonds may be left out.", "The remaining notes are on the crystal's structure and ground state.", "The gap in r²SCAN is typically 20 to 30% too narrow, by our tests."], "caution": "Some of these results are doubtful; see the notes after them.", "structure": {"cell": {"a": 3.775, "c": 18.621}, "sites": [["Ba", "3a", 0, 0, 0], ["Sr", "3b", 0, 0, 0.5], ["O", "6c", 0, 0, 0.2448]], "relaxed_in": "r²SCAN", "starting_structure": "a calculated one from the Materials Project"}, "values": {"host_band_gap_eV": 4.0, "stable_charges": [1, 0], "transition_levels": [{"charges": "+1/0", "above_valence_band_eV": 4.0, "below_conduction_band_eV": 0.0, "kind": "shallow donor"}]}, "ground_state": {"method": "r²SCAN", "program": "our DFT code", "energy_above_hull_meV_per_atom": 23, "magnetic_order": "none"}, "notes_on_the_results": {"notes": ["VASP then ran HSE06 on two of the defect's structures and on the perfect cell, with the atoms held. Those are the states that were stable in r²SCAN or might become so, with any other spin that lay lowest in PBEsol but that neither of the two could hold, and the hybrid hasn't tested any other charge. The valence-band top is the perfect cell's highest level, moved by r²SCAN's step from its k-point to the true top, and the gap of 4.0 eV is HSE06's by our DFT code.", "As the Fermi level rises through the gap, the defect's charge goes from +1 to 0. (+1/0) is shallow: no deeper state of its electron was found, and a hydrogen-like model with a calculated band mass of 0.5 free-electron masses binds it by under 0.01 eV. No negative state was found to be stable in the gap.", "Counting from the valence-band top, the study from r²SCAN's energies, in the same gap, has (+1/0) shallow, under 0.01 eV from the conduction-band bottom by a hydrogen-like model.", "At a charge of +1, it has 6 O at 2.49 Å, where Ba had 6 O at 2.73 Å.", "In HSE06 some of the charge is in a band at a charge of 0, so that state is left out.", "Where La has a partly filled d or f shell, its levels are less sure, since its structures and spins come from semilocal functionals, and a hybrid too can misplace such a shell. At a charge of −1 the extra electrons spread widely from each of the search's usual starting structures that settled in PBEsol, whose conduction band lies too low. So four distorted starting structures were relaxed again at a k-point where that band lies 0.52 eV higher. None gave a settled structure with those electrons localised in the gap. A DX centre isn't ruled out.", "These further numbers aren't settled. A state at a charge of 0 isn't counted, since some of the charge is in a band. If it is counted, then by HSE06's own states, at +1 and 0, (+1/0) lies 0.07 eV inside the conduction band. The energy of so spread an electron depends on the cell. At its one k-point, the perfect crystal's lowest empty level lies 0.33 eV above the conduction-band bottom, and the electron gains up to 0.14 eV by exchange with itself.", "A shallow level's depth isn't the hybrid's own, since the model takes its mass and permittivity from the study in r²SCAN. HSE06 often makes so wide a gap too narrow, by a few tenths of an eV or, in the widest, by over 2 eV, so levels may lie further from one edge or both than is given, and one just inside the true gap may be missed.", "The remaining notes are on the crystal's structure and ground state.", "Learned potentials relaxed some other structures of this formula and put them higher, and DFT didn't calculate them, so one may still be lower."]}, "run_times": {"this_property": ["Our DFT code, r²SCAN single point (4 atoms, 108 k-points): 3 s on 4 vCPUs (Intel Xeon 6975P-C).", "Our DFT code, HSE06 single point (4 atoms, 64 k-points): 4 s on 16 vCPUs (AMD EPYC).", "Our DFT code, r²SCAN single point with band energies (4 atoms, 256 k-points, bands at 4 k-points): 4 s on 4 vCPUs (AMD EPYC 9R45).", "Our DFT code, r²SCAN DFPT Γ-point phonons, permittivity and Born charges with their ground state (4 atoms, 108 k-points, further k-points of its own for the field's response): 30 s on 4 vCPUs (Intel Xeon Platinum 8259CL).", "pydefect, finite-size charge corrections, 10 runs: 1 to 3 s each on 4 vCPUs, summing to 20 s.", "Its runs, timed or not, include those on the perfect crystal, and the semilocal search for the defect's structures."]}}